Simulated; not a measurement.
{"formula": "CuPdBr6", "space_group": "C2/m", "property": "refractive index and optical absorption", "method": {"name": "r²SCAN+rVV10 by independent particles, moved to HSE06's gap, without excitons, local fields, phonons or spin–orbit coupling", "program": "dft", "known_error": "We have no test on magnets, and in our tests on 54 other crystals with direct gaps over 1.2 eV, it missed the refractive index measured below the gap by 3% on average."}, "notes": ["The onsets share the error of HSE06's gap. In our tests on 44 magnetic insulators of 3d metals, HSE06 missed the measured gap, mostly an edge of absorption, by 0.7 eV on average, and was usually too wide.", "The remaining notes are on the crystal's structure and ground state.", "r²SCAN binds monovalent Cu in halides too weakly against divalent Cu and the metal, by 0.3 to 0.5 eV for each Cu atom in our tests against measurement. So it makes the real CuCl, CuBr and CuI unstable, and halides with less Cu too stable.", "Without a U, the gap in r²SCAN+rVV10 of a compound with moments on an open d shell can be several times too narrow.", "r²SCAN+rVV10 can choose the wrong magnetic order, or give one to a crystal that really has none."], "caution": "Some of these results are doubtful; see the notes after them.", "values": {"refractive_index_at_long_wavelengths": 2.97, "electronic_permittivity": 8.84, "refractive_index_at_589_nm": 3.83, "refractive_index_at_589_nm_by_polarisation": {"at 38° from a": 2.84, "along b": 3.39, "at 50° from c": 4.98}, "birefringence_at_long_wavelengths": 0.854, "birefringence_at_589_nm": 2.144, "abbe_number": null, "onset_of_direct_absorption_at_1_per_μm_eV": 1.54, "onset_above_band_gap_eV": 0.16, "onset_of_direct_absorption_at_10_per_μm_eV": 1.69, "direct_absorption_at_589_nm_per_μm": 32, "efficiency_of_an_ideal_solar_cell_0.5_μm_thick_by_direct_absorption_percent": 27.8}, "structure": {"cell": {"a": 6.557, "b": 10.718, "c": 6.325, "beta": 102.2}, "sites": [["Cu", "2a", 0, 0, 0], ["Pd", "2c", 0, 0, 0.5], ["Br", "4i", 0.3404, 0, 0.7703], ["Br", "8j", 0.1308, 0.1575, 0.2735]], "relaxed_in": "r²SCAN+rVV10", "starting_structure": "a calculated one from the Alexandria database"}, "ground_state": {"method": "r²SCAN+rVV10", "program": "dft", "energy_above_hull_meV_per_atom": 33, "magnetic_order": "antiferromagnetic"}, "notes_on_the_results": {"notes": ["Every transition is moved up by 0.84 eV, which makes the least direct gap 1.50 eV, as in HSE06. The band gap in HSE06 is 1.38 eV, and without phonons nothing is absorbed between the two.", "The transition across r²SCAN+rVV10's least direct gap is weak: its Kane energy 2|p|²/m is 0.01 eV, as a mean over polarisations. The first transition at that point whose mean Kane energy is 1 eV or more lies 1.06 eV higher.", "The polarisations' onsets lie close together: their spread, from where one reaches 1 per μm to where all do, is 0.03 eV.", "Up to 9 eV, the mean ε₂, smoothed by 0.1 eV, has peaks of 15 at 2.3 eV and 5.4 at 3.6 eV.", "Light of 589 nm lies above the direct gap, so the index there is the real part of a complex one, which we haven't tested and which can change fast with the wavelength. The mean index doesn't rise from 656 nm to 486, where it is 3.82 and 2.36, so it has no Abbe number.", "Sunlight (AM1.5G) offers 33.7 mA/cm² above the band gap of 1.38 eV, of which a film 500 nm thick on a mirror, with no reflection at its front, absorbs 28.0 by direct transitions. With only the radiative loss of a perfect absorber with that gap, a film's efficiency would be 27.8%. That is as uncertain as the absorption near the edge.", "The shift exceeds the gap that it corrects, so the strength of the absorption near the edge is uncertain. Where that absorption is strong, the index is uncertain too, even at long wavelengths. In a magnet one shift for all transitions is crude, and those within an ion's own shell, which colour many such crystals, are missing. Local fields would lower the index and the absorption most for light polarised perpendicular to its chains.", "The remaining notes are on the crystal's structure and ground state.", "The crystal's relaxation moved far from the starting structure."]}, "run_times": {"this_property": ["HSE06 single point with band energies (16 atoms, 24 k-points, bands at 7 k-points, spin-polarised): 93 s on 16 vCPUs (Intel Xeon).", "r²SCAN+rVV10 single point with independent-particle optics (16 atoms, 96 k-points, 167 bands, k·p interpolation between the k-points, spin-polarised): 1.7 min on 16 vCPUs (Intel Xeon).", "r²SCAN+rVV10 single point with independent-particle optics (16 atoms, 96 k-points, 1 k-point for the optics, 35 empty bands, spin-polarised): 76 s on 16 vCPUs (Intel Xeon).", "Together these used 72 vCPU-minutes."]}}